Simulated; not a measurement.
{"material": "amorphous SiO₂/largely crystalline HfO₂ with an oxide layer of 75% W and 25% Yb", "family": "dipole layers between amorphous silica and largely crystalline hafnia", "design": {"dopant": "W", "codopant": "Yb", "share": 25}, "added_cations_1e14_per_cm2": {"W": 5.44, "Yb": 1.81}, "method": "Learned potentials made this structure. NEP89 quenched the two films, and PET-MAD relaxed them, and then, with every mass set to 25 u, melted the middle of the stack at 5000 K, held it at 3200 K for 4.5 ps, cooled it to 1400 K in 9 ps and then to 100 K, and relaxed it. r²SCAN in VASP at 420 eV (PAW, Γ point, dipole correction) then relaxed it for up to 12 steps, towards 0.12 eV/Å. Atoms tagged 0 stayed where the potentials put them, and those tagged 2 moved as one body. A threshold shift is the vacuum step of a blank, which is the same stack with a layer of HfO₂, less this stack's. The learned potential is poor for open 4f shells, so it melted Lu in place of Yb, and only the DFT relaxation tells the two apart. There Yb is trivalent, with its 4f electrons held in the core, so their levels are left out of the gap. Our DFT code has no PAW file of Eu, Gd or Yb with 4f in the core, so VASP calculated these cells. The undoped ones are our DFT code's.", "check_against_measurements": "This method missed its check: for six elements, differences between mean shifts were 0.32 V off, where 0.25 was allowed and predicting no change gives 0.44. That supports a large change's direction, and not its size. The other quantities are unchecked. No measured shift was compared for W. No measured shift was compared for Yb.", "limits": "There is no silicon channel, gate metal or fixed charge, and the layer was put at the interface by hand. The potentials have no explicit long-range electrostatics. PET-MAD's energies favour large dipoles more than r²SCAN's do, so it probably exaggerates differences between layers. The slab's free faces can set its gap. The melt's height is fixed by an assumed volume for each oxide, which the added thickness mostly repeats.", "note": "This is one small glass. Its step scatters from glass to glass by 0.6 to 1.2 V, depending on the layer, so only the mean of many is a prediction. A state's shares are of its weight inside VASP's PAW spheres, and another division would give other shares.", "zero_of_the_shifts": "The blank only adds HfO₂ to HfO₂, which should shift nothing, yet its vacuum step lies 0.26 ± 0.05 V from that of the stack with no layer, for an unknown cause. So the zero of these shifts is unsure by about that much, and those from the blank were mostly more negative than the measured ones. This layer's mean shift is negative from the blank and positive from the stack with no layer, so the calculation doesn't show which way it moves a threshold.", "threshold_shift_of_all_cells_V": {"mean": -0.183, "standard_error": 0.09, "cells": 126, "mean_from_the_stack_with_no_layer": 0.083}, "r2SCAN": {"vacuum_step_hafnia_less_silica_eV": -2.678, "slab_gap_eV": 1.418, "highest_filled_state_shares": {"Si": 0.01, "O": 0.99, "Hf": 0.0, "W": 0.0, "Yb": 0.0}, "lowest_empty_state_shares": {"Si": 0.0, "O": 0.2, "Hf": 0.09, "W": 0.7, "Yb": 0.02}, "threshold_shift_V": 0.894, "largest_force_left_eV_per_angstrom": 1.248, "dopants": {"W": {"effective_coordination_number": 4.84, "oxygen_bond_angstrom": 1.861, "share_of_its_oxygens_on_Si": 0.24, "share_of_its_oxygens_on_Hf": 0.52}, "Yb": {"effective_coordination_number": 5.34, "oxygen_bond_angstrom": 2.21, "share_of_its_oxygens_on_Si": 0.18, "share_of_its_oxygens_on_Hf": 0.36}}, "Si_O_Si_bridges": 44, "oxygens_on_one_Si": 9, "O_O_bonds": 0}, "structure_from_the_learned_potentials": {"cell_angstrom": [10.5, 10.5, 30.0], "elements": "Si Si Si O O Si O Si O O O O O Si O Si O Si O O O Si O O Si O O O O O Si Si Si O Si Si O Si O O O O Si O Si O O O O O Si Si O O O Si Si O O O Si O O Si O O O O O O O O O O Hf O Hf Hf Hf O O Hf O O O O O O Hf Hf O Hf Hf O O Hf Hf O O Hf Hf Hf O O O Hf O Hf O Hf Hf O O O O O Hf O O Hf O O O O O O O O O O Hf O O O O O Hf O O Hf O O O Hf O O O O W O Yb O O W O O W O W W O O O O O O O O O Yb O O W", "tags": "01111111100001010101110111110010001100111110011111000000000100001001011121112222112112211221212212122121211122121112112211112121121122212122222111111111111111111111111111111", "positions_angstrom": [[6.223, 4.49, 6.394], [5.381, 4.638, 9.095], [8.988, 3.684, 10.992], [3.404, 2.46, 12.004], [10.484, 8.109, 16.364], [2.579, 5.411, 9.561], [1.117, 4.83, 9.17], [9.11, 6.62, 11.097], [8.776, 5.179, 10.423], [4.187, 0.811, 5.743], [7.568, 8.087, 5.845], [6.368, 3.982, 7.922], [7.666, 4.291, 5.646], [5.084, 7.873, 13.104], [9.73, 7.758, 7.326], [4.2, 1.059, 11.823], [4.166, 2.169, 7.937], [7.295, 1.401, 11.936], [9.373, 4.705, 7.58], [7.666, 2.949, 11.55], [3.351, 10.495, 12.741], [2.411, 9.135, 12.683], [4.89, 8.663, 6.198], [1.196, 9.231, 13.796], [8.827, 1.458, 14.736], [3.822, 4.97, 8.605], [6.13, 9.198, 10.195], [7.653, 0.628, 10.568], [3.679, 10.112, 8.037], [10.27, 10.38, 7.054], [7.154, 10.122, 9.339], [9.988, 9.17, 8.067], [6.169, 7.696, 6.654], [6.127, 0.39, 8.219], [6.34, 7.547, 10.084], [4.089, 3.85, 11.558], [9.416, 6.224, 5.296], [9.2, 7.764, 5.791], [9.706, 2.995, 9.739], [2.98, 4.919, 11.085], [3.406, 7.957, 13.181], [10.468, 7.302, 10.513], [1.289, 8.09, 9.974], [8.571, 9.499, 8.744], [10.389, 3.931, 8.593], [5.506, 7.384, 11.663], [5.965, 5.964, 9.75], [7.893, 7.532, 10.68], [2.43, 7.022, 9.57], [8.146, 1.051, 13.303], [9.216, 4.729, 5.95], [3.746, 9.859, 6.417], [6.428, 7.874, 8.277], [5.076, 3.48, 5.788], [2.205, 9.547, 5.876], [0.645, 10.102, 5.72], [0.906, 2.618, 6.051], [0.977, 9.071, 8.688], [0.717, 1.18, 5.248], [5.158, 3.603, 10.365], [3.995, 2.358, 6.317], [5.842, 6.102, 6.356], [2.51, 2.918, 5.925], [4.596, 0.791, 8.7], [4.226, 0.757, 10.256], [0.59, 2.769, 7.671], [10.373, 3.712, 5.374], [1.82, 8.996, 11.211], [10.183, 8.895, 5.025], [5.564, 9.185, 13.879], [5.721, 1.252, 12.359], [5.475, 6.654, 14.26], [9.777, 4.746, 23.153], [7.962, 0.955, 21.282], [7.949, 5.058, 19.648], [2.618, 6.259, 19.743], [1.028, 0.612, 23.446], [6.276, 8.52, 24.542], [2.772, 3.273, 24.545], [6.276, 9.994, 23.153], [2.697, 3.886, 19.305], [9.761, 2.419, 20.892], [6.276, 2.021, 22.96], [1.135, 0.871, 21.278], [7.655, 6.996, 16.784], [4.524, 1.977, 24.918], [1.026, 1.982, 24.918], [4.571, 1.03, 21.258], [6.218, 2.287, 20.772], [9.776, 3.275, 24.545], [2.778, 9.996, 23.159], [9.652, 7.673, 20.836], [6.273, 3.272, 24.544], [5.746, 3.921, 15.995], [1.026, 7.23, 24.918], [9.779, 8.524, 24.547], [7.004, 2.947, 17.296], [2.777, 2.024, 22.959], [6.209, 4.001, 19.06], [4.526, 0.61, 23.444], [4.524, 5.858, 23.438], [8.111, 10.334, 19.535], [6.279, 7.27, 22.956], [4.695, 6.235, 21.201], [8.022, 1.977, 24.916], [0.971, 10.166, 19.58], [8.344, 4.444, 17.539], [2.929, 2.202, 20.836], [8.027, 7.227, 24.912], [1.026, 5.863, 23.442], [6.181, 7.823, 20.962], [1.022, 4.424, 24.971], [4.506, 8.822, 21.238], [2.479, 1.2, 19.033], [7.524, 4.67, 14.055], [4.525, 4.418, 24.966], [9.497, 6.207, 17.08], [0.677, 5.985, 21.177], [9.782, 2.026, 22.961], [2.777, 8.522, 24.545], [2.511, 8.638, 15.99], [4.542, 3.487, 20.891], [7.791, 9.528, 17.486], [0.975, 8.686, 21.15], [8.024, 4.419, 24.967], [7.953, 3.472, 20.965], [9.779, 9.996, 23.158], [9.929, 4.135, 19.586], [8.026, 6.207, 21.326], [6.275, 4.744, 23.153], [2.848, 7.905, 20.931], [9.798, 1.147, 19.383], [4.528, 7.225, 24.911], [2.775, 7.273, 22.958], [9.787, 7.276, 22.959], [2.235, 0.539, 15.387], [8.025, 5.858, 23.44], [2.446, 8.77, 19.056], [2.773, 4.746, 23.156], [8.026, 0.608, 23.445], [4.528, 9.667, 24.97], [8.025, 9.668, 24.97], [1.028, 9.672, 24.975], [4.492, 5.139, 19.484], [0.862, 5.66, 18.016], [4.299, 1.096, 16.791], [1.142, 3.409, 21.084], [9.537, 2.932, 14.6], [1.176, 4.869, 19.762], [3.392, 5.115, 15.13], [2.565, 7.149, 17.59], [8.017, 8.824, 21.097], [7.768, 1.702, 15.958], [2.536, 1.344, 17.11], [6.444, 6.702, 19.179], [10.022, 5.507, 15.245], [6.636, 8.204, 17.738], [9.966, 3.83, 12.292], [5.009, 4.944, 14.651], [0.825, 9.552, 15.638], [2.074, 2.954, 16.826], [1.012, 10.491, 17.367], [4.878, 4.27, 12.964], [9.908, 0.254, 15.155], [9.204, 6.622, 19.08], [4.235, 5.992, 17.744], [6.288, 9.186, 19.352], [6.915, 1.552, 18.895], [5.185, 8.588, 16.811], [4.235, 9.87, 15.325], [9.771, 9.125, 19.325], [9.278, 6.259, 12.708], [9.234, 4.678, 13.834]]}, "structure_after_r2SCAN": {"cell_angstrom": [10.5, 10.5, 30.0], "elements": "Si Si Si O O Si O Si O O O O O Si O Si O Si O O O Si O O Si O O O O O Si Si Si O Si Si O Si O O O O Si O Si O O O O O Si Si O O O Si Si O O O Si O O Si O O O O O O O O O O Hf O Hf Hf Hf O O Hf O O O O O O Hf Hf O Hf Hf O O Hf Hf O O Hf Hf Hf O O O Hf O Hf O Hf Hf O O O O O Hf O O Hf O O O O O O O O O O Hf O O O O O Hf O O Hf O O O Hf O O O O W O Yb O O W O O W O W W O O O O O O O O O Yb O O W", "tags": "01111111100001010101110111110010001100111110011111000000000100001001011121112222112112211221212212122121211122121112112211112121121122212122222111111111111111111111111111111", "positions_angstrom": [[6.223, 4.49, 6.394], [5.434, 4.654, 9.112], [9.073, 3.791, 10.945], [3.462, 2.583, 12.054], [11.018, 8.434, 16.115], [2.595, 5.414, 9.524], [1.145, 4.81, 9.158], [9.211, 6.695, 11.032], [8.975, 5.265, 10.303], [4.187, 0.811, 5.743], [7.568, 8.087, 5.845], [6.368, 3.982, 7.922], [7.666, 4.291, 5.646], [5.278, 7.958, 12.906], [9.73, 7.758, 7.326], [4.325, 1.25, 11.785], [4.166, 2.169, 7.937], [7.376, 1.589, 11.863], [9.373, 4.705, 7.58], [7.707, 3.149, 11.508], [3.571, 10.598, 12.678], [2.632, 9.249, 12.491], [4.89, 8.663, 6.198], [1.36, 9.445, 13.506], [9.066, 1.692, 14.543], [3.874, 4.965, 8.627], [6.221, 9.222, 10.207], [7.64, 0.782, 10.502], [3.679, 10.112, 8.037], [10.27, 10.38, 7.054], [7.182, 10.185, 9.333], [9.988, 9.17, 8.067], [6.169, 7.696, 6.654], [6.127, 0.39, 8.219], [6.44, 7.556, 9.98], [4.09, 4.016, 11.628], [9.416, 6.224, 5.296], [9.2, 7.764, 5.791], [9.714, 2.982, 9.728], [2.959, 5.021, 11.091], [3.611, 8.089, 13.02], [10.619, 7.397, 10.625], [1.396, 8.121, 9.924], [8.571, 9.499, 8.744], [10.389, 3.931, 8.593], [5.607, 7.307, 11.524], [6.15, 5.939, 9.675], [8.003, 7.583, 10.57], [2.463, 7.021, 9.449], [8.331, 1.256, 13.154], [9.216, 4.729, 5.95], [3.746, 9.859, 6.417], [6.428, 7.874, 8.277], [5.076, 3.48, 5.788], [2.205, 9.547, 5.876], [0.645, 10.102, 5.72], [0.906, 2.618, 6.051], [0.977, 9.071, 8.688], [0.717, 1.18, 5.248], [5.184, 3.716, 10.47], [3.995, 2.358, 6.317], [5.842, 6.102, 6.356], [2.51, 2.918, 5.925], [4.596, 0.791, 8.7], [4.31, 0.851, 10.261], [0.59, 2.769, 7.671], [10.373, 3.712, 5.374], [2.104, 9.093, 11.014], [10.183, 8.895, 5.025], [5.882, 9.298, 13.494], [5.818, 1.457, 12.398], [5.595, 6.827, 14.161], [10.139, 5.42, 22.638], [8.335, 1.586, 20.785], [8.326, 5.636, 19.194], [3.048, 6.804, 19.197], [1.39, 1.285, 22.931], [6.639, 9.193, 24.028], [3.135, 3.947, 24.03], [6.639, 10.667, 22.639], [3.076, 4.427, 18.807], [10.119, 3.005, 20.392], [6.638, 2.695, 22.445], [1.472, 1.518, 20.787], [8.124, 7.548, 16.264], [4.887, 2.65, 24.403], [1.388, 2.655, 24.403], [4.938, 1.678, 20.774], [6.584, 2.94, 20.282], [10.138, 3.949, 24.03], [3.14, 10.67, 22.645], [10.008, 8.295, 20.337], [6.635, 3.946, 24.03], [5.635, 4.182, 15.923], [1.389, 7.903, 24.404], [10.142, 9.198, 24.032], [7.313, 3.507, 16.85], [3.139, 2.697, 22.445], [6.589, 4.572, 18.653], [4.888, 1.283, 22.93], [4.886, 6.532, 22.924], [8.465, 10.933, 19.046], [6.642, 7.944, 22.441], [5.07, 6.852, 20.686], [8.384, 2.65, 24.402], [1.329, 10.743, 19.126], [8.675, 4.992, 17.151], [3.292, 2.805, 20.324], [8.389, 7.9, 24.397], [1.388, 6.537, 22.928], [6.532, 8.441, 20.436], [1.384, 5.097, 24.457], [4.839, 9.42, 20.661], [2.857, 1.733, 18.568], [7.914, 4.691, 14.428], [4.887, 5.092, 24.451], [9.91, 6.665, 16.648], [1.113, 6.662, 20.686], [10.144, 2.7, 22.447], [3.139, 9.196, 24.03], [2.942, 9.187, 15.6], [4.89, 4.117, 20.404], [8.246, 10.099, 17.016], [1.35, 9.314, 20.679], [8.387, 5.093, 24.453], [8.318, 4.086, 20.516], [10.141, 10.67, 22.644], [10.296, 4.721, 19.174], [8.39, 6.847, 20.834], [6.638, 5.417, 22.638], [3.195, 8.467, 20.389], [10.152, 1.737, 18.89], [4.89, 7.898, 24.397], [3.137, 7.947, 22.443], [10.149, 7.949, 22.444], [2.395, 1.022, 14.919], [8.387, 6.532, 22.926], [2.733, 9.266, 18.542], [3.135, 5.42, 22.642], [8.388, 1.282, 22.93], [4.891, 10.34, 24.455], [8.387, 10.342, 24.456], [1.391, 10.346, 24.46], [4.876, 5.707, 18.976], [1.246, 6.117, 17.566], [4.622, 1.438, 16.277], [1.527, 4.023, 20.64], [9.989, 3.037, 14.489], [1.571, 5.438, 19.317], [3.136, 5.807, 15.11], [2.885, 7.599, 17.027], [8.365, 9.441, 20.598], [7.976, 2.057, 15.691], [2.884, 1.787, 16.625], [6.806, 7.273, 18.667], [10.584, 5.725, 14.982], [7.095, 8.744, 17.219], [10.105, 3.93, 12.19], [4.748, 5.338, 14.762], [1.162, 9.972, 15.303], [2.567, 3.437, 16.316], [1.337, 10.994, 16.99], [4.695, 4.523, 13.118], [10.09, 0.432, 14.919], [9.596, 7.194, 18.606], [4.629, 6.434, 17.144], [6.678, 9.762, 18.823], [7.256, 2.152, 18.442], [5.661, 9.104, 16.262], [4.605, 10.309, 14.775], [10.124, 9.729, 18.873], [9.249, 6.317, 12.644], [9.545, 4.795, 13.796]]}, "run_times": ["melt and quench of 2 cells with the learned potential PET-MAD, 64 runs (173 atoms): 2,274 to 6,916 s each on 4 vCPUs (AMD EPYC, Intel Xeon).", "r²SCAN relaxation in VASP, 128 runs (173 atoms): 1,358 to 14,206 s each on 16 vCPUs (AMD EPYC, Intel Xeon).", "HSE06 single point in VASP, 4 runs (173 atoms): 2,264 to 3,886 s each on 16 vCPUs (AMD EPYC, Intel Xeon)."]}